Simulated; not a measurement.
{"formula": "Ca2IrCdN", "space_group": "P4/mmm", "property": "orbital make-up of the electronic states", "method": {"name": "r²SCAN, with Löwdin's projections of the states", "program": "our DFT code", "known_error": "In our tests on 61 crystals, our DFT code and VASP agreed within 0.05 eV on a centre and 1 point on a share nine times in ten, but another choice of orbitals often changes a share by 10 to 60% of itself, and typically moves a centre by 0.1 eV, or by 0.3 for an early metal's d and 0.7 for a metal's p."}, "notes": ["Our DFT code projects the states on free atoms' orbitals, made orthogonal by Löwdin's method, and our own script averages over energy, so counts and shares are approximate.", "A shell's centre is the mean energy of the middle 80% of its filled states, over all its element's atoms, and its marks are the means around their 10% and 90% points. Its count includes its share of the bonds, so a formally empty shell has one too.", "What a shell has below the lowest energy that is counted, as in the 2s bands of N, O and F, is left out, so its count can be short.", "In our tests against measurement (in arXiv:1505.05245 and arXiv:2007.11150), r²SCAN put the d states of Zn and Cd 1.6 to 3.2 eV too high.", "Energies are from the Fermi level, and states are counted down to −12 eV, or −17 for Cd 4d. A shell may have gaps between its marks, so its centre is a mean and needn't be a level. Weight in a distant band can pull a mark far out, and the centre too.", "Densities of states are of both spins, and are converged to about 5%, except beside narrow peaks and in dips. Those at the Fermi level are averaged over about 0.1 eV, so beside a steep edge they take in its tail.", "The rest of the states lies in shells that aren't named, such as most elements' outer s, or in no orbital, as between the atoms. Most metals' empty p shells aren't projected on, so their neighbours' counts and shares take in part of that weight.", "The empty d shell of Ca is projected on for the shares, and not for the counts.", "The d shell of Ca is wide enough to take in part of the neighbours' states, so its weight at the Fermi level can be too high.", "These states are calculated without spin–orbit coupling, which would split Ir 5d."], "values": {"filled_shells": {"Ir 5d": {"electrons_per_atom": 7.8, "centre_eV": -3.15, "lower_mark_eV": -6.3, "upper_mark_eV": -1.6}, "Cd 4d": {"electrons_per_atom": 10.0, "centre_eV": -9.33, "lower_mark_eV": -9.4, "upper_mark_eV": -9.2}, "N 2p": {"electrons_per_atom": 4.4, "centre_eV": -5.29, "lower_mark_eV": -7.7, "upper_mark_eV": -2.2}}, "states_at_the_fermi_level_per_eV_per_atom": 0.25, "mean_states_per_eV_per_atom_in_ranges_from_the_fermi_level": {"−1.5 to 0 eV": 0.34, "−0.3 to 0 eV": 0.32, "0 to 0.3 eV": 0.24, "0 to 1.5 eV": 0.48}, "shares_at_the_fermi_level_percent": {"Ca 3d": 38, "Ir 5d": 16, "N 2p": 9, "the rest": 36}, "states_at_the_fermi_level_per_eV_per_atom_of_its_element": {"Ca 3d": 0.24, "Ir 5d": 0.2, "Cd 4d": 0.003, "N 2p": 0.11}}, "structure": {"cell": {"a": 5.082, "c": 3.795}, "sites": [["Ca", "2e", 0, 0.5, 0.5], ["Ir", "1a", 0, 0, 0], ["Cd", "1c", 0.5, 0.5, 0], ["N", "1b", 0, 0, 0.5]], "relaxed_in": "r²SCAN", "starting_structure": "a calculated one from the Open Quantum Materials Database"}, "ground_state": {"method": "r²SCAN", "program": "our DFT code", "energy_above_hull_meV_per_atom": 5, "magnetic_order": "none"}, "notes_on_the_results": {"notes": ["Within 1.5 eV of the Fermi level the density of states, per eV and atom and averaged over about 0.1 eV, is highest (0.72) at +1.35 eV. Within 1.5 eV of the Fermi level it is lowest (0.23) at +0.10 eV."]}, "run_times": {"this_property": ["Our DFT code, r²SCAN single point with density of states, 2 runs (5 atoms, 441 k-points, 2,873-point k-mesh for the density of states): 18 to 34 s each on 4 vCPUs.", "Of these, the runs added for the analysis of the shells (methods run: r²SCAN) used 72 vCPU-seconds.", "Of these, the runs added for the analysis of the Fermi level (methods run: r²SCAN) used 2.3 vCPU-minutes.", "A calculation may also rest on runs that weren't added for it."]}}